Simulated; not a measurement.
{"formula": "Li3BS3", "space_group": "Pnma", "property": "point defect", "of": {"defect": "Ce on Li's site", "site": ["Li", "8d", 0.17, 0.5095, 0.6039]}, "method": {"name": "HSE06 supercell at one k-point, with the atoms held where r²SCAN left them after a search in PBEsol, and corrected for its size", "program": "VASP 6.6.1, with our DFT code for the band gap and the permittivities, and pydefect 0.10.1 for the correction", "known_error": "Levels of a 4f shell weren't checked against measurement, but in r²SCAN Eu's lay 1.1 and 2.9 eV nearer the valence band, in two crystals, than an empirical model of spectra puts them."}, "notes": ["Where Ce has a partly filled d or f shell, its levels are less sure, since its structures and spins come from semilocal functionals, and a hybrid too can misplace such a shell. Spin–orbit coupling is left out, though it is strong in the f shell of Ce.", "The remaining notes are on the crystal's structure and ground state.", "The gap in r²SCAN is typically 20 to 30% too narrow, by our tests."], "caution": "Some of these results are doubtful; see the notes after them.", "structure": {"cell": {"a": 8.117, "b": 10.099, "c": 6.164}, "sites": [["Li", "4c", 0.0045, 0.25, 0.0479], ["Li", "8d", 0.17, 0.5095, 0.6039], ["B", "4c", 0.3809, 0.25, 0.8824], ["S", "4c", 0.2976, 0.25, 0.1584], ["S", "8d", 0.078, 0.5939, 0.2417]], "relaxed_in": "r²SCAN", "starting_structure": "a measured one from the Crystallography Open Database"}, "values": {"host_band_gap_eV": 4.13, "stable_charges": [2, 1, 0, -1], "transition_levels": [{"charges": "+2/+1", "above_valence_band_eV": 2.35, "below_conduction_band_eV": 1.78}, {"charges": "+1/0", "above_valence_band_eV": 3.0, "below_conduction_band_eV": 1.13}, {"charges": "0/-1", "above_valence_band_eV": 3.65, "below_conduction_band_eV": 0.48}]}, "ground_state": {"method": "r²SCAN", "program": "our DFT code", "energy_above_hull_meV_per_atom": 0, "magnetic_order": "none"}, "notes_on_the_results": {"notes": ["Charges from +3 to −3 were calculated, in a supercell of 56 atoms whose images lie 10.2 Å apart. There, at one mean-value k-point, away from Γ, VASP relaxed 36 defect structures with PBEsol, and then, with r²SCAN, the best at each charge that the defect held. A relaxation stops, often at its first step in the second functional, once it is predicted to gain under 4 meV more in the first or 8 meV in the second, and that gain is counted. One that runs out of steps may have up to 50 meV left. The size correction (after Kumagai and Oba) uses a static permittivity of 5.4 to 7.3 by axis. Of two sites it is on the one that is lowest at a charge of +3, by 0.91 eV in PBEsol. Its other charges were started only there, and on another site its levels may differ.", "VASP then ran HSE06 on six of the defect's structures and on the perfect cell, with the atoms held. Those are the states that were stable in r²SCAN or might become so, with any other spin that lay lowest in PBEsol but that neither of the two could hold, and the hybrid hasn't tested any other charge. The valence-band top is the perfect cell's highest level, moved by r²SCAN's step from its k-point to the true top, and the gap of 4.1 eV is HSE06's by our DFT code.", "As the Fermi level rises through the gap, the defect's charge goes from +2 to +1, then 0, then −1. (+2/+1) lies 2.35 eV above the valence-band top and 1.78 eV below the conduction-band bottom. (+1/0) lies 3.00 eV above the valence-band top and 1.13 eV below the conduction-band bottom. (0/−1) lies 3.65 eV above the valence-band top and 0.48 eV below the conduction-band bottom.", "Counting from the valence-band top, the study from r²SCAN's energies, in the same gap, has (+2/+1) at 2.29 eV; (+1/0) at 2.94 eV; (0/−1) at 3.74 eV.", "At a charge of +2, with one unpaired electron and 98% of the atoms' spin on one Ce, it has 6 S at 2.76 to 3.05 Å and 1 B at 3.15 Å, where Li had 4 S at 2.45 to 2.50 Å and 1 B at 2.82 Å, and lies 1.0 Å off the site, and one Li atom has moved 1.4 Å away from the defect's site. At a charge of +1, with two unpaired electrons and 80% of the atoms' spin on one Ce, it has 6 S at 2.76 to 3.31 Å, 1 B at 2.80 Å and 1 Li at 3.26 Å, where Li had 4 S at 2.45 to 2.50 Å, 1 B at 2.82 Å and 1 Li at 3.05 Å (of which 1 B is now 3.38 Å away), and lies 1.0 Å off the site, and one Li atom has moved 0.8 Å off its site. At a charge of 0, with three unpaired electrons and 67% of the atoms' spin on one Ce, it has 5 S at 2.74 to 3.17 Å and 2 B at 2.79 to 2.94 Å, where Li had 4 S at 2.45 to 2.50 Å and 1 B at 2.82 Å (of which 1 B is now 3.54 Å away), and lies 1.1 Å off the site. At a charge of −1, with two unpaired electrons and 79% of the atoms' spin on one Ce, it has 2 B at 2.56 to 2.59 Å, 6 S at 2.83 to 3.12 Å and 5 Li at 3.20 to 3.45 Å, where Li had 4 S at 2.45 to 2.50 Å, 1 B at 2.82 Å and 1 Li at 3.05 Å (of which 1 B is now 4.51 Å away and 2 S are now 3.29 to 4.68 Å away), and lies 2.1 Å off the site.", "Each charge's spin was chosen at a k-point that splits degenerate levels, and in PBEsol unless another came close there, so a higher one may be the true one. At a charge of −1 it has moved so far that it is really an interstitial beside a vacancy. Only the nearest neighbours are listed, so longer bonds may be left out.", "In r²SCAN another spin lay about as low at a charge of −1. The hybrid may not have been run with that spin, so such a charge may be more stable than it seems here.", "In the study in r²SCAN, the last electron at a charge of −1 is bound hardly more deeply, if at all, than one that traps itself in the perfect crystal, which gains 0.31 eV with its self-interaction avoided. So it may belong or pass to the host, and that charge may not be stable. HSE06 often makes so wide a gap too narrow, by a few tenths of an eV or, in the widest, by over 2 eV, so levels may lie further from one edge or both than is given, and one just inside the true gap may be missed.", "The remaining notes are on the crystal's structure and ground state.", "Only estimates put some other structures of this formula higher, so one may still be lower. They rest partly on a stored DFT result in ABINIT's r²SCAN, shifted by a fit to the scale of our DFT code's r²SCAN, and partly on a structure that a learned potential relaxed, and DFT didn't."]}, "run_times": {"this_property": ["Our DFT code, r²SCAN single point (28 atoms, 24 k-points): 9 s on 4 vCPUs (AMD EPYC).", "Our DFT code, HSE06 single point with band energies (28 atoms, 12 k-points, bands at 4 k-points): 93 s on 16 vCPUs (AMD EPYC).", "Our DFT code, r²SCAN single point with band energies (28 atoms, 54 k-points, bands at 4 k-points): 5 s on 16 vCPUs (AMD EPYC).", "Our DFT code, r²SCAN DFPT Γ-point phonons, permittivity and Born charges with their ground state (28 atoms, 24 k-points, further k-points of its own for the field's response): 48 s on 16 vCPUs (AMD EPYC).", "pydefect, finite-size charge corrections, 46 runs: 2 to 9 s each on 4 vCPUs, summing to 2.2 min.", "Its runs, timed or not, include those on the perfect crystal, and the semilocal search for the defect's structures."]}}